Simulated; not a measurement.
{"formula": "Co2NiZnN", "space_group": "P4/mmm", "property": "magnetic ground state among collinear orders", "method": {"name": "r²SCAN", "program": "dft", "known_error": "On metals of V to Ni other than oxides and halides in our tests, it told rightly whether a magnet has a net moment or is an antiferromagnet in 82 of 96, made strong magnets' net moments 14% too large on average, and gave moments to 13 of 22 that have no magnetic order. Its competing phases and elements may have used any of our builds. Put on one zero, their energies agreed within 0.13 meV per atom in nine of ten, but about one magnetic run in fifty ended in another state."}, "notes": ["The moments are spins alone, and a site's is that within a sphere whose radius is about 0.4 of its atom's shortest bond.", "Moments that are too large can reverse the polarisation's sign, as they do in iron.", "In our tests r²SCAN made most magnetic metals' net moments too large, a few by over half. A weak moment can be several times too large, and even a large one may not be real.", "r²SCAN puts the magnetic metals Cr, Fe and Co too low in energy beside many of their compounds, so this crystal's energy above the hull may be too high."], "caution": "Some of these results are doubtful; see the notes after them.", "structure": {"cell": {"a": 3.729, "c": 3.741}, "sites": [["Co", "2e", 0, 0.5, 0.5], ["Ni", "1a", 0, 0, 0], ["Zn", "1c", 0.5, 0.5, 0], ["N", "1b", 0, 0, 0.5]], "relaxed_in": "r²SCAN", "starting_structure": "a calculated one from the Alexandria database"}, "values": {"magnetic_order": "ferromagnetic", "kind_of_order_is_decided_in_this_method": true, "net_moment_μB_per_formula_unit": 3.07, "magnetisation_T": 0.69, "site_moments_μB": {"Co": 1.34, "Ni": 0.32, "Zn": -0.05, "N": 0.13}, "spin_polarisation_at_fermi_level_percent": -62, "list_of_orders": [{"order": "parallel spins", "energy_meV_per_magnetic_atom": 0}, {"order": "spins opposed in none of the Co–Co pairs at 2.64 Å, none of the bridged Co–Co pairs at 3.73 Å and 1/4 of the other Co–Co pairs at 3.73 Å", "energy_meV_per_magnetic_atom": 51}, {"order": "spins opposed in all of the Co–Co pairs at 2.64 Å, none of the bridged Co–Co pairs at 3.73 Å and none of the other Co–Co pairs at 3.73 Å", "energy_meV_per_magnetic_atom": 69}, {"order": "spins opposed in half of the Co–Co pairs at 2.64 Å, all of the bridged Co–Co pairs at 3.73 Å and all of the other Co–Co pairs at 3.73 Å", "energy_meV_per_magnetic_atom": 81}]}, "ground_state": {"method": "r²SCAN", "program": "dft", "energy_above_hull_meV_per_atom": 16}, "notes_on_the_results": {"notes": ["By their coarse meshes of k-points, the list's energies can be several meV off.", "The polarisation is averaged over about 0.1 eV, and is negative since it favours the minority spin.", "The pairs that N bridges at over 140° are Co–N–Co at 3.73 Å (180°); and Ni–N–Ni at 3.74 Å (180°).", "This is the lowest state found from 11 collinear starts. The list's distances and energies, per Co, are from rougher runs with fewer k-points, on the structure relaxed from parallel spins. With the two compared states relaxed and with the full k-points, the best other state of short period (spins opposed in all of the Co–Co pairs at 2.64 Å, none of bridged Co–Co at 3.73 Å and none of other Co–Co at 3.73 Å) lies 66 meV per Co higher. An order that turns over less often, as with two layers up and two down, or unevenly, as with one spin in four, lies closer to parallel spins, at +51 meV per Co in the rougher runs, but isn't counted as the best other state. The list leaves out further states, from +74 up."]}}